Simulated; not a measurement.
{"material": "ZnO with Na on 4.17% of the cation sites and Y on 4.17% of the cation sites, stress-free", "series": ["ZnO with 2 Na on cation sites and 2 X on cation sites, in a cell of 48 formula units, stress-free: the element X changes", "ZnO with n Na on cation sites and n Y on cation sites, in a cell of 48 formula units, stress-free: the number n changes"], "method": "Plane-wave PAW DFT in our DFT code, with static nuclei, in a neutral periodic cell of 48 formula units, Zn44Na2Y2O48. Structures were searched with the learned potential PET-MAD, which also proposed the steps, and relaxed on r²SCAN+rVV10's forces at the k-point (¼, ¼, ¼). Values in r²SCAN, PBEsol and LDA are each relaxed again in that functional, on its own lattice, and HSE06's are single points on the r²SCAN+rVV10 structures. Energies, gaps and charges are taken on four k-points that include Γ, after a search for lower electronic states, which also tries spin in the main method, and in the others if the gap is narrow. A gap is between the last filled and the first empty level there, a defect's included. The smooth cutoff is centred at 570 eV, or 510 eV in HSE06. The cell's size and c/a are free, and it keeps its hexagonal shape. The cations are in one fixed quasi-random arrangement. Coordinations are Hoppe's effective ones, with their weighted bond lengths. The dopants' and vacancies' sites aren't searched again in the reversed state, so it can differ in energy. Uniform reversal is a climbing elastic band on which the columns of atoms along c are held in step. The atoms are otherwise free. A barrier is its top over the starting state. That top wasn't tested for a second unstable direction, so a lower way may lie beside it. The polarisation is half the charge that a reversal moves along c, by Berry phases. Those phases, and the images' and the reversed state's energies, are at (¼, ¼, ¼). The steepest slope is the field along c at which the band's own path would run downhill throughout. Nothing is relaxed in a field, so it only estimates the intrinsic coercive field. Real films switch by nuclei and moving walls, at lower fields. The free path holds no atoms, and its barrier depends on the cell's size. It was searched with PET-MAD, on which its way between the saddles rests. The other methods have only the saddle that is highest in the main one.", "known_errors": ["The checks against measurements give mean differences, for r²SCAN+rVV10 unless another method is named. Our marks were set beforehand. A value's is in brackets, and changes between compositions or stresses have to be within 50% of their size, with 80% going the right way.", "The polarisation, against the remanent one of AlScN, AlBN, AlYN, AlGdN, GaScN and ZnMgO films: 7% off on 15 values (mark 10%); the changes are 37% off; 6 of 6 go the right way. This met our marks.", "The steepest slope of a uniform reversal's energy against its polarisation, in stress-free cells, against alloy films' coercive fields: 4.0 times as large on 9 values (mark 50%). This missed our marks. In clamped AlScN it's 6 times. Films switch by nuclei and moving walls.", "That slope's relative changes, against those of coercive fields: the changes are 39% off; 12 of 14 go the right way. This met our marks.", "Barriers have no measured values. Other dopants weren't checked, nor the effects of vacancies.", "VASP's r²SCAN+rVV10 differs by 1% on 6 barriers (of 228 meV per formula unit on average).", "In undoped crystals, on 24 barriers (of 409 meV per formula unit on average), the differences from the RPA are 3% for r²SCAN+rVV10, 4% for r²SCAN, 8% for PBEsol, 4% for LDA and 2% for HSE06.", "The free path is searched twice, the second time harder, and the lower sound one is kept. ", "Our DFT code warns that the Berry phases' mesh is coarse, but 2×2×4 k-points changed 7 polarisations by 0.2% at most.", "Another quasi-random arrangement of the dopants changed 12 uniform barriers by 4% on average, and 19 meV per formula unit at most."], "starting_state": {"r²SCAN+rVV10": {"a_A": 3.266, "c_A": 5.198, "c_over_a": 1.591, "mean_u": 0.3839, "least_and_most_buckling_of_a_column_A": [0.48, 0.65], "volume_per_cation_site_A3": 24.01, "by_element": {"Zn": {"coordination": 4.0, "bond_A": 1.969, "bader_charge_e": 1.28}, "Na": {"coordination": 4.0, "bond_A": 2.208, "bader_charge_e": 0.85}, "Y": {"coordination": 4.0, "bond_A": 2.142, "bader_charge_e": 2.16}, "O": {"coordination": 3.9, "bond_A": 1.978, "bader_charge_e": -1.3}}}, "gap_eV": {"r²SCAN+rVV10": 1.33, "HSE06": 2.65}}, "uniform_reversal": {"by the layered hexagonal structure": {"motion": "Each buckled layer flattens, and buckles the other way.", "barrier_meV_per_formula_unit": {"r²SCAN+rVV10": 84.4, "r²SCAN": 95.2, "PBEsol": 97.5, "LDA": 97.7, "HSE06": 106.5}, "polarisation_uC_per_cm2": {"r²SCAN+rVV10": 80.0, "r²SCAN": 79.7, "PBEsol": 80.9, "LDA": 83.0}, "steepest_slope_as_a_field_there_and_back_MV_per_cm": {"r²SCAN+rVV10": [14.3, 14.0], "r²SCAN": [16.0, 15.6], "PBEsol": [15.6, 15.4], "LDA": [16.2, 15.8]}, "reversed_state's_energy_meV_per_formula_unit": {"r²SCAN+rVV10": 4.0, "r²SCAN": 4.1, "PBEsol": 4.2, "LDA": 4.2}, "r²SCAN+rVV10": {"anions'_mean_travel_against_the_cations_A": 1.199, "effective_charge_of_an_anion_over_that_travel_e": -2.0, "images": {"charge_switched_uC_per_cm2": [0.0, 6.2, 13.7, 23.3, 35.9, 53.2, 81.1, 104.3, 122.8, 135.9, 145.6, 153.5, 160.1], "energy_meV_per_formula_unit": [0.0, 5.0, 19.2, 39.5, 61.3, 78.4, 84.8, 81.1, 65.2, 43.7, 23.5, 9.0, 4.0], "largest_force_left_eV_per_A": 0.03}}, "top": {"r²SCAN+rVV10": {"a_A": 3.447, "c_A": 4.474, "c_over_a": 1.298, "mean_u": 0.5008, "least_and_most_buckling_of_a_column_A": [-0.01, 0.01], "volume_per_cation_site_A3": 23.01, "by_element": {"Zn": {"coordination": 4.3, "bond_A": 2.024, "bader_charge_e": 1.3}, "Na": {"coordination": 4.8, "bond_A": 2.225, "bader_charge_e": 0.85}, "Y": {"coordination": 4.9, "bond_A": 2.175, "bader_charge_e": 2.16}, "O": {"coordination": 4.3, "bond_A": 2.035, "bader_charge_e": -1.32}}}, "gap_eV": {"r²SCAN+rVV10": 1.42, "HSE06": 2.68}}}}, "lowest_free_path_found": {"search": "PET-MAD relaxed 10 paths, towards 1 reversed state. The one that was kept, by its r²SCAN+rVV10 top, began as the route by the layered hexagonal structure, taken by single columns. It has 17 high summits in PET-MAD, of which r²SCAN+rVV10 refined 2.", "barrier_meV_per_formula_unit": {"r²SCAN+rVV10": 59.0, "r²SCAN": 54.5, "PBEsol": 52.7, "LDA": 59.5, "HSE06": 49.6}, "r²SCAN+rVV10": {"barrier_eV_per_cell": 2.83, "barrier_over_the_lowest_uniform_one": 0.7, "columns_at_the_top": {"under a fifth of the way": 8, "on their way": 1, "over four fifths of the way": 15}}, "top": {"r²SCAN+rVV10": {"a_A": 3.291, "c_A": 5.215, "c_over_a": 1.585, "mean_u": 0.532, "least_and_most_buckling_of_a_column_A": [-0.63, 0.64], "volume_per_cation_site_A3": 24.45, "by_element": {"Zn": {"coordination": 3.9, "bond_A": 1.966, "bader_charge_e": 1.29}, "Na": {"coordination": 4.0, "bond_A": 2.226, "bader_charge_e": 0.86}, "Y": {"coordination": 4.0, "bond_A": 2.142, "bader_charge_e": 2.17}, "O": {"coordination": 3.8, "bond_A": 1.975, "bader_charge_e": -1.3}}}, "gap_eV": {"r²SCAN+rVV10": 1.33, "HSE06": 2.66}}}, "changes": {"from": "ZnO, stress-free", "the barrier to uniform reversal by the layered hexagonal structure, in meV per formula unit": {"r²SCAN+rVV10": -23.2, "r²SCAN": -23.6, "PBEsol": -24.2, "LDA": -26.7, "HSE06": -24.7, "methods_agree_on_the_sign": "yes"}, "the barrier on the lowest free path found, in meV per formula unit": {"r²SCAN+rVV10": -7.9, "r²SCAN": -7.4, "PBEsol": -7.1, "LDA": -7.7, "HSE06": -6.1, "methods_agree_on_the_sign": "yes"}, "the polarisation that reverses by the layered hexagonal structure, in μC/cm²": {"r²SCAN+rVV10": -5.4, "r²SCAN": -5.2, "PBEsol": -4.7, "LDA": -5.3, "methods_agree_on_the_sign": "yes"}}, "r²SCAN+rVV10_structure_at_the_top_by_the_layered_hexagonal_structure": {"cell_A": [[10.34, 0.0, 0.0], [0.0, 11.939, 0.0], [0.0, 0.0, 8.949]], "fractional_positions": {"Zn": "0.0031 0.0006 0.9708; 0.1677 0.2473 0.9713; 0.0008 0.1667 0.2183; 0.1603 0.4147 0.2094; 0.9980 0.0013 0.4706; 0.1602 0.2480 0.4699; 0.9999 0.1664 0.7231; 0.1589 0.4133 0.7313; 0.9968 0.5004 0.9709; 0.1640 0.7539 0.9700; 0.0048 0.6662 0.2194; 0.1679 0.9190 0.2274; 0.9919 0.4997 0.4702; 0.1618 0.7521 0.4710; 0.0020 0.6647 0.7221; 0.1666 0.9186 0.7139; 0.3316 0.0020 0.9707; 0.4995 0.2454 0.9625; 0.3329 0.1680 0.2267; 0.5049 0.4069 0.2129; 0.5062 0.2456 0.4789; 0.3311 0.1641 0.7145; 0.3348 0.4981 0.9669; 0.4956 0.7568 0.9610; 0.3281 0.6701 0.2098; 0.4953 0.9240 0.2275; 0.4980 0.7554 0.4815; 0.3288 0.6718 0.7307; 0.4984 0.9230 0.7147; 0.6662 0.9987 0.9713; 0.8332 0.2471 0.9715; 0.6666 0.1640 0.2186; 0.8347 0.4100 0.2186; 0.6714 0.9993 0.4705; 0.8332 0.2471 0.4700; 0.6701 0.1616 0.7230; 0.8378 0.4125 0.7229; 0.6671 0.4951 0.9543; 0.8400 0.7546 0.9613; 0.8377 0.9224 0.2193; 0.6728 0.4960 0.4881; 0.8402 0.7541 0.4808; 0.6693 0.6713 0.7233; 0.8363 0.9203 0.7224", "Na": "0.3318 0.0044 0.4706; 0.5046 0.4110 0.7284", "Y": "0.3320 0.4967 0.4738; 0.6674 0.6678 0.2204", "O": "0.0018 0.0029 0.2180; 0.1642 0.2508 0.2179; 0.9979 0.1652 0.4729; 0.1497 0.4124 0.4674; 0.0006 0.0014 0.7244; 0.1649 0.2503 0.7242; 0.9997 0.1671 0.9695; 0.1652 0.4172 0.9742; 0.9965 0.5013 0.2178; 0.1654 0.7507 0.2187; 0.9993 0.6634 0.4727; 0.1514 0.9113 0.4697; 0.9989 0.4999 0.7243; 0.1639 0.7516 0.7233; 0.9996 0.6662 0.9694; 0.1653 0.9162 0.9728; 0.3312 0.0027 0.2117; 0.5016 0.2444 0.2190; 0.3317 0.1877 0.4698; 0.5139 0.4120 0.4630; 0.3307 0.9989 0.7313; 0.5023 0.2311 0.7234; 0.3319 0.1687 0.9728; 0.5005 0.4160 0.9803; 0.3319 0.5006 0.2188; 0.4879 0.7567 0.2194; 0.3324 0.6769 0.4705; 0.5144 0.9135 0.4731; 0.3178 0.5061 0.7222; 0.4991 0.7501 0.7231; 0.3329 0.6669 0.9708; 0.5005 0.9183 0.9696; 0.6678 0.9970 0.2180; 0.8344 0.2464 0.2215; 0.6705 0.1633 0.4683; 0.8336 0.4127 0.4698; 0.6698 0.9969 0.7248; 0.8333 0.2485 0.7209; 0.6689 0.1651 0.9743; 0.8337 0.4138 0.9726; 0.6697 0.4902 0.2194; 0.8469 0.7569 0.2225; 0.6680 0.6667 0.4728; 0.8350 0.9167 0.4708; 0.6842 0.5086 0.7235; 0.8369 0.7528 0.7199; 0.6679 0.6695 0.9685; 0.8351 0.9173 0.9717"}}, "run_times": ["one route's r²SCAN+rVV10 relaxations and elastic bands in our DFT code, with starts and steps from PET-MAD (96 atoms): 815 s on 8 vCPUs (AMD EPYC 9755).", "a search for paths with PET-MAD, and its r²SCAN+rVV10 saddles in our DFT code, 2 runs (96 atoms): 1,862 to 4,722 s each on 16 vCPUs (Intel Xeon 6975P-C).", "r²SCAN+rVV10 single points in our DFT code, with a search for lower electronic states and Bader charges (96 atoms): 1,190 s on 8 vCPUs (AMD EPYC 9755).", "the phases, bands and saddle relaxed again in r²SCAN, in our DFT code, with steps from PET-MAD (96 atoms): 488 s on 8 vCPUs (AMD EPYC 9755).", "r²SCAN single points in our DFT code, with a search for lower electronic states (96 atoms): 760 s on 8 vCPUs (Intel Xeon Platinum 8488C).", "the phases, bands and saddle relaxed again in PBEsol, in our DFT code, with steps from PET-MAD (96 atoms): 605 s on 8 vCPUs (AMD EPYC 9755).", "PBEsol single points in our DFT code, with a search for lower electronic states (96 atoms): 279 s on 8 vCPUs (AMD EPYC 9755).", "the phases, bands and saddle relaxed again in LDA, in our DFT code, with steps from PET-MAD (96 atoms): 400 s on 8 vCPUs (AMD EPYC 9755).", "LDA single points in our DFT code, with a search for lower electronic states (96 atoms): 218 s on 8 vCPUs (Intel Xeon 6975P-C).", "HSE06 single points in our DFT code, with a search for lower electronic states (96 atoms): 65 s on one H100.", "r²SCAN+rVV10 single points in our DFT code, with a search for lower electronic states and Berry phases (96 atoms): 589 s on 8 vCPUs (AMD EPYC 9755).", "r²SCAN single points in our DFT code, with a search for lower electronic states and Berry phases (96 atoms): 667 s on 8 vCPUs (AMD EPYC 9755).", "PBEsol single points in our DFT code, with a search for lower electronic states and Berry phases (96 atoms): 200 s on 8 vCPUs (AMD EPYC 9755).", "LDA single points in our DFT code, with a search for lower electronic states and Berry phases (96 atoms): 190 s on 8 vCPUs (AMD EPYC 9755)."]}